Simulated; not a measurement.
{"formula": "Co2HfGa", "space_group": "P4/mmm", "property": "electric field gradients and quadrupole couplings", "method": {"name": "r²SCAN", "program": "dft", "known_error": "In our tests on 74 crystals, none a known magnet or with a U, 83 quadrupole couplings lay typically 10% from the measured ones, but small ones can be far off, and in four salts with nearly degenerate d orbitals Fe's Mössbauer splittings were mostly 1.6 to 3 times too large."}, "notes": ["The gradients are for atoms at rest. Vzz is the tensor's principal value of largest size. A coupling is the size of eQVzz/h, for the isotope's tabulated quadrupole moment Q (Stone, IAEA, INDC(NDS)-0833, 2021).", "Spin–orbit coupling is left out, which can move the gradients at and beside Hf. In our tests it moved some heavy elements' by next to nothing, and Bi's in Bi₂Se₃ by over half.", "The gradients are those of the magnetic state, whose order, uneven filling of the orbitals or slight distortion can give a site a gradient or an asymmetry that the structure's symmetry forbids. Where it makes a site's atoms differ, the largest is given. An NQR line leaves out the hyperfine field of that order, which would split it.", "The remaining notes are on the crystal's structure and ground state.", "r²SCAN puts the magnetic metals Cr, Fe and Co too low in energy beside many of their compounds, so one that has been made can seem unstable, most of all where that element is among its competing phases.", "r²SCAN can give a metal moments that are too large, or that the real one lacks, and can choose the wrong order."], "caution": "Some of these results are doubtful; see the notes after them.", "structure": {"cell": {"a": 4.179, "c": 3.115}, "sites": [["Co", "2e", 0, 0.5, 0.5], ["Hf", "1a", 0, 0, 0], ["Ga", "1c", 0.5, 0.5, 0]], "relaxed_in": "r²SCAN", "starting_structure": "a calculated one from the Open Quantum Materials Database"}, "values": {"sites": {"Co": {"Vzz_1e21_V_per_m2": -3.38, "asymmetry": 0.2, "isotope": "59Co", "quadrupole_coupling_size_MHz": 34.3, "highest_NQR_line_MHz": 7.32}, "Hf": {"Vzz_1e21_V_per_m2": -1.1, "asymmetry": 0.0, "isotope": "177Hf", "quadrupole_coupling_size_MHz": 89.9, "highest_NQR_line_MHz": 19.3}, "Ga": {"Vzz_1e21_V_per_m2": 6.35, "asymmetry": 0.0, "Vzz_axis": "along c", "isotope": "69Ga", "quadrupole_coupling_size_MHz": 26.2, "highest_NQR_line_MHz": 13.1}}}, "ground_state": {"method": "r²SCAN", "program": "dft", "energy_above_hull_meV_per_atom": 144, "magnetic_order": "ferromagnetic"}, "notes_on_the_results": {"notes": ["By Löwdin's projections, Ga's p orbital along the axis of Vzz holds 0.74 electrons, and the two across it 0.96 each on average. These counts move charge from anions to cations, so they compare only between sites with like neighbours, and to about 0.03 electron. In our tests such counts followed large changes of a gradient, but not always those of about 10%.", "At Co and Hf, a coarser mesh of k-points may change the gradient by up to a quarter, or by 0.04 × 10²¹ V/m² where it is small.", "The remaining notes are on the crystal's structure and ground state.", "The crystal lies 144 meV per atom above another structure of this formula, one from the Materials Project in space group Fm-3m."]}, "run_times": {"this_property": ["r²SCAN single point with electric field gradients, 2 runs (4 atoms, spin-polarised): 71 s (7,056 k-points) and 1.9 min (18,050 k-points) on 16 vCPUs (Intel Xeon).", "r²SCAN single point (4 atoms, 3,888 k-points, spin-polarised): 3.1 min on 4 vCPUs (Intel Xeon).", "Together these used 62 vCPU-minutes."]}}